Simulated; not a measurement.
{"formula": "Y2S3", "space_group": "P2_1/m", "property": "relaxed structure and ground state", "method": {"name": "optB86b-vdW", "program": "VASP 6.6.1", "in_general": "The crystal is relaxed with density functional theory in VASP, a plane-wave PAW code, using optB86b-vdW, a nonlocal van der Waals functional, with spin. DFT starts from a learned potential's guess (PET-MAD or PET-OMat) where that lies near the starting structure, and from the starting structure too where the guess goes far. A few collinear magnetic orders are tried wherever a moment survives, and the relaxation keeps the starting symmetry unless such an order lowers it. All this is at 0 K, for perfectly ordered crystals, without zero-point energy, spin–orbit coupling or a Hubbard U. VASP gives the energies, forces and stresses, and our own optimiser moves the atoms and the cell, with the stress corrected for the finite cutoff."}, "structure": {"cell": {"a": 10.152, "b": 4.002, "c": 17.536, "beta": 98.66}, "sites": [["Y", "2e", 0.0138, 0.25, 0.1017], ["Y", "2e", 0.31, 0.25, 0.4794], ["Y", "2e", 0.3137, 0.25, 0.7802], ["Y", "2e", 0.3746, 0.25, 0.0698], ["Y", "2e", 0.671, 0.25, 0.7188], ["Y", "2e", 0.9491, 0.25, 0.385], ["S", "2e", 0.133, 0.25, 0.968], ["S", "2e", 0.1782, 0.25, 0.3168], ["S", "2e", 0.2344, 0.25, 0.6269], ["S", "2e", 0.4476, 0.25, 0.9251], ["S", "2e", 0.4923, 0.25, 0.2322], ["S", "2e", 0.5484, 0.25, 0.576], ["S", "2e", 0.7893, 0.25, 0.8698], ["S", "2e", 0.8623, 0.25, 0.2184], ["S", "2e", 0.8858, 0.25, 0.5337]], "relaxed_in": "optB86b-vdW", "starting_structure": "a measured one from the Crystallography Open Database", "before_relaxation": {"space_group": "P2_1/m", "cell": {"a": 10.174, "b": 4.011, "c": 17.523, "beta": 98.6}, "sites": [["Y", "2e", 0.0132, 0.25, 0.102], ["Y", "2e", 0.3111, 0.25, 0.4797], ["Y", "2e", 0.3131, 0.25, 0.7798], ["Y", "2e", 0.375, 0.25, 0.0699], ["Y", "2e", 0.6711, 0.25, 0.719], ["Y", "2e", 0.9507, 0.25, 0.3847], ["S", "2e", 0.1337, 0.25, 0.9683], ["S", "2e", 0.1794, 0.25, 0.3155], ["S", "2e", 0.2326, 0.25, 0.6269], ["S", "2e", 0.4486, 0.25, 0.9243], ["S", "2e", 0.4923, 0.25, 0.232], ["S", "2e", 0.5495, 0.25, 0.5758], ["S", "2e", 0.7891, 0.25, 0.8698], ["S", "2e", 0.8629, 0.25, 0.2183], ["S", "2e", 0.8847, 0.25, 0.5333]]}}, "values": {"volume_Å3_per_atom": 23.48, "density_g_per_cm3": 3.88, "formation_energy_eV_per_atom": -2.224, "band_gap_eV": 1.44, "least_direct_gap_eV": 1.44, "magnetic_order": "none"}, "measured": ["Measured at 293 K: a = 10.174 Å, b = 4.011 Å, c = 17.523 Å and β = 98.60° (European Journal of Solid State and Inorganic Chemistry 29, 1015, 1992; COD 4030479). The relaxed volume is 0.4% smaller. In the measured cell, the relaxed fractional coordinates put every atom within 0.03 Å of its measured place."], "notes_on_the_results": {"notes": ["Relaxed Y₂S₃: space group P2_1/m, 30 atoms in the primitive cell, 23.48 Å³ per atom, 3.88 g/cm³", "Neighbours: Y1 and Y3 have 6 S at 2.68 to 2.84 Å [YS₆ octahedron, angles 76 to 109°]. Y2, Y4 and Y6 have 7 S at 2.69 to 2.96 Å. Y5 has 6 S at 2.62 to 2.81 Å [YS₆ octahedron, angles 84 to 98°]. S1, S2, S3 and S8 have 4 Y at 2.65 to 2.96 Å. S4 and S6 have 4 Y at 2.62 to 2.75 Å. S5 and S7 have 5 Y at 2.74 to 2.92 Å. S9 has 5 Y (1 at 2.78, 2 at 2.81 and 2 at 2.85 Å). The shortest Y–Y distance is 3.79 Å.", "Formation energy: −2.224 eV per atom, from hcp Y (space group P6_3/mmc) and orthorhombic S₈ (space group Fddd).", "Magnetism: no moments survive from a start with parallel spins.", "Band gap (optB86b-vdW): 1.44 eV, direct, at Γ."]}, "run_times": {"this_calculation": ["VASP, optB86b-vdW single point, 2 runs (30 atoms): 5.1 min (30 k-points) and 6.3 min (8 k-points, spin-polarised, light settings) on 32 vCPUs.", "The learned potential PET-OMat, finite-difference Hessian to precondition DFT's relaxation, 2 runs (30 atoms): 14 to 17 s each on 4 vCPUs.", "VASP, optB86b-vdW relaxation, unconverged (30 atoms, 8 k-points, 26 steps): 88 min on 32 vCPUs (Intel Xeon).", "VASP, optB86b-vdW relaxation (30 atoms, 8 k-points, 13 steps): 32 min on 32 vCPUs (AMD EPYC).", "VASP, optB86b-vdW single point with band energies (30 atoms, 16 k-points, bands at 57 k-points): 18 min on 32 vCPUs (AMD EPYC).", "Together these used 80 vCPU-hours."]}}